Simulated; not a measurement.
{"formula": "C16H12N2O5", "space_group": "P-1", "property": "relaxed structure and formation energy", "method": {"name": "r²SCAN+rVV10", "program": "dft", "known_error": "On molecular and organic crystals with hydrogen in our tests, none with a Hubbard U, it put 14 formation energies 0.1 eV per atom below their measured enthalpies, and made volumes 5% too small, on average. Its competing phases and elements may have used any of our builds. Put on one zero, their energies agreed within 0.13 meV per atom in nine of ten, but about one magnetic run in fifty ended in another state."}, "notes": ["The hull is built from a list of measured and predicted phases of these elements, in the same method. Most of those were relaxed by a learned potential and then loosely by DFT, which in a few left the potential's cell as it was.", "The formation energy leaves out zero-point energy, which matters with so much hydrogen, and in our tests those of compounds rich in N–H bonds lay 0.06 to 0.19 eV per atom below their measured enthalpies.", "The cohesive energy is relative to free atoms, and not to free molecules.", "An organic compound can lie far above the hull and still keep, since its bonds change only over high barriers.", "The groups are judged by their atoms' distances, and leave out bonds to metals.", "A label such as C1 counts that element's sites, in the structure's order.", "The formation energy is relative to graphite, H₂ molecules, O₂ molecules and N₂ molecules.", "Our list of phases has no other structure of this formula, so none was compared."], "caution": "Some of these results are doubtful; see the notes after them.", "structure": {"cell": {"a": 6.97, "b": 7.568, "c": 13.054, "alpha": 96.34, "beta": 102.7, "gamma": 96.17}, "sites": [["C", "2i", 0.0194, 0.1225, 0.333], ["C", "2i", 0.0394, 0.7689, 0.0134], ["C", "2i", 0.0731, 0.9671, 0.3734], ["C", "2i", 0.0723, 0.672, 0.9239], ["C", "2i", 0.0792, 0.1563, 0.6157], ["C", "2i", 0.0897, 0.4236, 0.1496], ["C", "2i", 0.1487, 0.2273, 0.9671], ["C", "2i", 0.1776, 0.848, 0.6947], ["C", "2i", 0.2424, 0.3981, 0.5687], ["C", "2i", 0.2777, 0.1279, 0.641], ["C", "2i", 0.2813, 0.4225, 0.1332], ["C", "2i", 0.3088, 0.3248, 0.0413], ["C", "2i", 0.329, 0.9736, 0.6806], ["C", "2i", 0.4006, 0.277, 0.6075], ["C", "2i", 0.4193, 0.6244, 0.3103], ["C", "2i", 0.4582, 0.5217, 0.2132], ["H", "2i", 0.0659, 0.6382, 0.4616], ["H", "2i", 0.0629, 0.4991, 0.2194], ["H", "2i", 0.136, 0.2218, 0.3233], ["H", "2i", 0.1675, 0.152, 0.8952], ["H", "2i", 0.2203, 0.6705, 0.9116], ["H", "2i", 0.2276, 0.9491, 0.3993], ["H", "2i", 0.2145, 0.7255, 0.7252], ["H", "2i", 0.318, 0.7219, 0.2871], ["H", "2i", 0.3397, 0.5295, 0.3496], ["H", "2i", 0.4567, 0.3259, 0.028], ["H", "2i", 0.4616, 0.6945, 0.5066], ["H", "2i", 0.4825, 0.9492, 0.6998], ["O", "2i", 0.1822, 0.9794, 0.1593], ["O", "2i", 0.274, 0.5372, 0.53], ["O", "2i", 0.3776, 0.8349, 0.0839], ["O", "2i", 0.3738, 0.4852, 0.7985], ["O", "2i", 0.4643, 0.2066, 0.5168], ["N", "2i", 0.0641, 0.3195, 0.5748], ["N", "2i", 0.2121, 0.8686, 0.0909]], "relaxed_in": "r²SCAN+rVV10", "before_relaxation": {"source": "a measured one from the Crystallography Open Database", "space_group": "P-1", "cell": {"a": 7.026, "b": 7.598, "c": 13.365, "alpha": 97.54, "beta": 102.67, "gamma": 96.46}, "sites": [["C", "2i", 0.0116, 0.1072, 0.3305], ["C", "2i", 0.0392, 0.7618, 0.0072], ["C", "2i", 0.0659, 0.9592, 0.3723], ["C", "2i", 0.0697, 0.6664, 0.9194], ["C", "2i", 0.0817, 0.1612, 0.6134], ["C", "2i", 0.0932, 0.4249, 0.1547], ["C", "2i", 0.1455, 0.2307, 0.9752], ["C", "2i", 0.1825, 0.8659, 0.6955], ["C", "2i", 0.2408, 0.4009, 0.5653], ["C", "2i", 0.2778, 0.1366, 0.6373], ["C", "2i", 0.2799, 0.4187, 0.1402], ["C", "2i", 0.3055, 0.321, 0.0498], ["C", "2i", 0.3303, 0.9876, 0.679], ["C", "2i", 0.3976, 0.2833, 0.6037], ["C", "2i", 0.4227, 0.6147, 0.3166], ["C", "2i", 0.4578, 0.5136, 0.2206], ["H", "2i", 0.0461, 0.6367, 0.4475], ["H", "2i", 0.0757, 0.4925, 0.2162], ["H", "2i", 0.1106, 0.1931, 0.3192], ["H", "2i", 0.162, 0.1647, 0.913], ["H", "2i", 0.1991, 0.663, 0.9095], ["H", "2i", 0.2001, 0.9415, 0.3905], ["H", "2i", 0.2153, 0.763, 0.7251], ["H", "2i", 0.3323, 0.7014, 0.2956], ["H", "2i", 0.3534, 0.5286, 0.3509], ["H", "2i", 0.4346, 0.3167, 0.0396], ["H", "2i", 0.4622, 0.7099, 0.5004], ["H", "2i", 0.4642, 0.9688, 0.696], ["O", "2i", 0.1852, 0.9505, 0.1601], ["O", "2i", 0.2716, 0.5375, 0.5283], ["O", "2i", 0.3745, 0.834, 0.0744], ["O", "2i", 0.3772, 0.4957, 0.7915], ["O", "2i", 0.4593, 0.2086, 0.5153], ["N", "2i", 0.0655, 0.3211, 0.5718], ["N", "2i", 0.2127, 0.8555, 0.0861]]}}, "values": {"formation_energy_eV_per_atom": -0.189, "energy_above_hull_meV_per_atom": 318, "cohesive_energy_eV_per_atom": 5.2, "band_gap_eV": 1.4, "gap_is_direct": true, "least_direct_gap_eV": 1.4, "density_g_per_cm3": 1.57, "volume_Å3_per_atom": 9.45, "magnetic_order": "none", "covalent_groups_of_non_metals_per_formula_unit": {"C16H12N2O5": 1}, "dimensions_of_bonding": 0, "is_polar": false, "nearest_neighbours_Å": {"H–O": 0.98, "H–N": 1.03, "C–H": 1.08, "C–O": 1.22, "O–N": 1.22, "C–C": 1.38}, "neighbours": {"C1, C3, C4, C6, C7, C8, C12 and C13": "1 H at 1.08 Å and 2 C at 1.38 to 1.40 Å (C–C–C 117 to 122°)", "C2 and C5": "2 C at 1.38 to 1.40 Å and 1 N at 1.40 to 1.46 Å", "C9": "1 O at 1.24 Å, 1 N at 1.34 Å (O–C–N 126°) and 1 C at 1.54 Å", "C10 and C11": "3 C at 1.38 to 1.50 Å", "C14": "1 O at 1.42 Å and 3 C (1 at 1.50, 1 at 1.52 and 1 at 1.54 Å)", "C15": "2 H at 1.10 Å (106° apart) and 2 C at 1.51 and 1.52 Å (C–C–C 117°)", "C16": "1 O at 1.22 Å and 2 C at 1.50 and 1.51 Å", "H1": "1 N at 1.03 Å, facing 1 O at 1.82 Å (N–H···O 172°)", "H2, H3, H4, H5, H6, H7, H8, H9, H10 and H12": "1 C at 1.08 to 1.10 Å", "H11": "1 O at 0.98 Å, facing 1 O at 1.77 Å (O–H···O 165°)", "O1 and O3": "1 N at 1.22 to 1.23 Å", "O2 and O4": "1 C at 1.22 to 1.24 Å", "O5": "1 H at 0.98 Å and 1 C at 1.42 Å", "N1": "1 H at 1.03 Å and 2 C at 1.34 and 1.40 Å (C–N–C 111°)", "N2": "2 O at 1.22 and 1.23 Å (124° apart) and 1 C at 1.46 Å"}, "lowest_mixture_of_other_formulas": [{"formula": "(NH4)2CO3·H2O", "space_group": "Pnma", "share_of_atoms": 0.486, "formation_energy_eV_per_atom": -0.855, "structure_is_from": "OQMD"}, {"formula": "C", "share_of_atoms": 0.429}, {"formula": "H2O", "space_group": "R-3", "share_of_atoms": 0.086, "formation_energy_eV_per_atom": -1.067, "structure_is_from": "the Materials Project"}], "energy_above_that_mixture_meV_per_atom": 318}, "measured": ["Measured at 120 K: a = 7.026 Å, b = 7.598 Å, c = 13.365 Å, α = 97.54°, β = 102.67° and γ = 96.46° (Becerra et al., Acta Crystallographica C, 2010; COD 2017534). The relaxed volume is 3.1% smaller. In the measured cell, the relaxed fractional coordinates put every atom but H within 0.23 Å of its measured place, and every H within 0.29 Å. A measured place of H is often rough, above all where it was found with X-rays, which hardly see H and put it too near the atom that it is bonded to."], "notes_on_the_results": {"notes": ["DFT reaches this structure both by itself and after a learned potential has taken the relaxation's first steps. No distortion of lower symmetry was looked for, except any that an order of spins or orbitals brings, so the crystal may be unstable against one.", "The strongest bonds, judged by their lengths, form separate C₁₆H₁₂O₅N₂ groups, and the shortest contact between those is H–O at 1.77 Å. Between atoms other than H it is O–O at 2.73 Å.", "No moments survive from a start with parallel spins.", "The band gap is direct, at a point near k = (0.11, −0.47, 0.22). The valence bands are as high at the zone-boundary point k = (0, 0.5, 0), to within 0.01 eV. The conduction bands are as low at Γ, to within 0.01 eV. Here k is in the reciprocal axes of the conventional cell.", "In our tests on crystals of molecules, so narrow a gap in r²SCAN+rVV10 was typically 25 to 40% narrower than HSE06's, which may itself be too narrow."]}, "run_times": {"relaxation_and_ground_state": ["The learned potential PET-MAD, first guess at the structure, which DFT may not use (70 atoms): 34 s on 4 vCPUs (Intel Xeon).", "r²SCAN+rVV10 single point, 2 runs (70 atoms, 18 k-points, spin-polarised): 16 to 19 s each on 16 vCPUs (AMD EPYC).", "r²SCAN+rVV10 relaxation, 4 runs (70 atoms): from 15 s (18 k-points, 2 steps) to 42 s (18 k-points, 15 steps) on 16 vCPUs (AMD EPYC), summing to 1.9 min.", "r²SCAN+rVV10 single point with band energies, 3 runs (70 atoms, 18 k-points): from 12 s (bands at 15 k-points) to 38 s (bands at 95 k-points) on 16 vCPUs, summing to 80 s.", "Together these used 63 vCPU-minutes."]}}